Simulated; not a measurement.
{"film": "amorphous In–Ga–Zn oxide (In:Ga:Zn = 5:1:6)", "defect": "one H in an oxygen vacancy", "method": "Plane-wave PAW DFT in VASP 6.6.1, with the potentials In_d, Ga_d_GW, Zn, O and H, at 450 eV, in a periodic amorphous cell of about 72 metal atoms, made self-consistent at the one k-point (¼, ¼, ¼). Each run begins with a rough one in PBEsol, which in a charged cell gives a BRMIX warning, as it starts from neutral atoms. Every run is a single point at a structure that r²SCAN relaxed in our DFT code, in a cell that a learned potential had quenched. A defect's structure is a minimum from a search about one site. It needn't be the lowest there, nor its charge the stable one. The cell has one defect for about 100 O, and a uniform background cancels any charge. Its O are matched to the perfect film's by the least movement, which also names any vacant site, and a distance from the defect is from the nearest of that site and its H. r²SCAN and LAK are meta-GGAs, and HSE06 is a screened hybrid. A shift is a core electron's binding energy, as XPS sees it, less its element's mean in the perfect cell. An initial-state shift has no hole, and is that of the depth of r²SCAN's 1s level, for the metals too. A shift with the hole comes from the cost in total energy of taking an electron from one atom's O 1s, In 3d, Ga 2p or Zn 2p shell and out of the cell, while the valence electrons relax, without spin, and the atoms and the other core electrons are held. That cost less the 1s level's depth is set against its mean over eight O, or two atoms of that metal, drawn at random from the perfect cell, and the difference is added to the initial-state shift. A defect's cell is aligned with the perfect one on the levels of the half of the atoms that lie furthest from the defect. The atoms described are any hydroxyl's O, the nearest metal to any H on metal and, where electrons are trapped, the nearby metal or pair of metals whose spheres gain most s electrons in r²SCAN. Beside an H, those must also match the metals that hold the electrons in our DFT code. If that leaves no O or no metal, the most changed one is added, which is that within 4 Å whose 1s level the defect moves most, up or down. In, Ga and Zn count as bonded to O within 2.65, 2.35 and 2.5 Å, and to H within 2.45, 2.2 and 2.25, and H to O within 1.3.", "film's_making": "The film is modelled by 7 cubic, periodic and stoichiometric cells of 162 atoms, with no surface and no hydrogen of their own. A learned potential cooled each from a melt, at 10 K/ps from 1,900 to 700 K, at no pressure. 1 more of this film's cells was dropped for beginning to crystallise. r²SCAN relaxed the cells to zero pressure, though a cube keeps a shear stress of about 1 GPa, and aged them: it put a vacancy (neutral, and +2) or a proton at each O, or a hydride beside each metal atom, relaxed, undid that and relaxed again, and kept any form that was over 0.04 eV lower with no O–O or metal–metal bond. A wider search can still find lower ones. A sputtered or ALD film isn't made so, and its structure may differ.", "known_errors": "An initial-state shift can have the wrong sign beside a defect: in our first 450 or so defects, r²SCAN's hole added 0.4 to 1.0 eV at a hydroxyl, and took 0.3 to 1.0 eV from a metal with trapped electrons, 0.2 ± 0.1 from a hydride's metal and 0.1 ± 0.2 from an O beside a vacancy. Beside a charged defect that was alone, with no free carriers, the shifts would be roughly 0.2 eV higher for each positive charge and lower for each negative one, which can be 100% of them, and that isn't added. The few drawn atoms leave the zero of the shifts with a hole unsure by about 0.04 eV, or 8% of a shift of 0.5 eV. In five defects' cells, a cutoff of 600 eV or four k-points moved r²SCAN's shifts by at most 0.01 eV, or 2% of their mean size. Between gases, such shifts were within about 5% of those of PySCF with all electrons, though each metal had only two or three gases. No larger cell was tried, and no second code has repeated a film.", "lab_check": "Against hydroxyls' measured O 1s shifts in eight crystalline hydroxides and oxyhydroxides, r²SCAN's were 14% (0.16 eV) off on average, mostly too small, which passes our bar of 25%. LAK's and HSE06's were 12% off. In amorphous InGaZnO₄, ZnGa₂O₄ and ZnAl₂O₄, seven separations of O 1s from a metal's line, less the same in that metal's own oxide, were 92% (0.23 eV) off in r²SCAN, which misses that bar, though the sources themselves scatter by 0.1 to 0.3 eV. The shifts of metal–metal bonds in GaSe and InSe had the right sign and were 33% too small, but are too few for a test. No shift at a vacancy or a hydride was checked.", "series": "XPS shifts: single H atoms in oxygen vacancies in amorphous In–Ga–Zn oxide (In:Ga:Zn = 5:1:6)", "cell": {"name": "cell 5, site 123", "atoms_with_no_defect": "In30 Ga6 Zn36 O90", "side_Å": 12.78, "film's_density_g/cm³": 6.14}, "charge": "+1", "hydrogen_is": "H on metal", "metals_about_the_vacant_site_in_the_perfect_film": "In3Ga", "atoms_within_4_Å_of_the_defect_or_described_below,_by_their_numbers_in_this_cell,_xyz_in_Å": "the vacant site: -0.26 0.19 0.02; H 161: 0.00 0.00 0.00; Ga 32: -0.21 -0.96 -1.29; In 21: 1.23 0.70 1.77; In 12: -2.59 0.37 0.30; O 119: -0.26 2.12 1.60; O 87: -2.06 -1.34 -0.91; O 138: 2.63 -0.02 0.50; In 6: -0.32 2.99 -0.32; O 158: 1.34 2.18 -1.25; O 149: -2.23 2.16 -0.60; O 72: 0.41 -2.68 -0.90; O 150: 0.12 -0.21 -2.91; O 85: -2.22 -0.32 2.14; Zn 46: 1.59 1.05 -2.79; O 108: 0.78 -0.51 3.45; In 13: -0.99 -1.63 3.16; In 16: -1.53 -3.39 -0.21", "atoms": [{"line": "O 1s of atom 119", "is": "the most changed O within 4 Å", "neighbours_(and_how_many_O_each_metal_has)": "Zn at 1.86 Å (3 O), In at 2.07 Å (4 O), In at 2.11 Å (5 O)", "from_the_defect_Å": 2.5, "in_the_perfect_film": "Zn at 1.82 Å (3 O), In at 2.09 Å (5 O), In at 2.10 Å (5 O)", "moved_from_there_Å": 0.19, "initial-state_shift_in_r²SCAN_eV": 0.1, "of_which_the_change_from_the_perfect_film_eV": 0.51, "shift_with_the_hole_eV": {"r²SCAN": 0.11, "LAK": 0.11, "HSE06": 0.11}}, {"line": "Ga 2p of atom 32", "is": "the nearest metal to an H on metal", "neighbours": "O at 1.82, 1.87 and 1.92 Å; H at 1.62 Å; nearest metal In at 2.96 Å", "from_the_defect_Å": 1.62, "in_the_perfect_film": "O at 1.82, 1.83, 1.86 and 1.94 Å; nearest metal In at 2.97 Å", "moved_from_there_Å": 0.11, "initial-state_shift_in_r²SCAN_eV": 0.08, "of_which_the_change_from_the_perfect_film_eV": 0.32, "shift_with_the_hole_eV": {"r²SCAN": -0.08, "LAK": -0.1, "HSE06": -0.1}}], "other_atoms_within_4_Å": {"columns": "the atom (and its neighbours), its distance from the defect in Å, its initial-state shift in r²SCAN, and the change in that from the perfect film, in eV", "rows": ["In 21 (4 O and 1 H, was 5 O) 2.26 0.05 0.41", "In 12 (4 O, was 5 O) 2.36 0.01 0.52", "O 87 (In2GaZn) 2.54 0.12 0.15", "O 138 (In3) 2.68 -0.39 0.23", "In 6 (5 O) 2.82 -0.04 0.18", "O 158 (InZn2) 2.85 -0.46 0.07", "O 149 (In3) 2.85 0.04 0.34", "O 72 (In2GaZn) 2.86 0.08 -0.09", "O 150 (GaZn2) 2.92 -0.01 -0.02", "O 85 (In3) 2.94 -0.41 0.24", "Zn 46 (4 O) 3.37 -0.37 0.00", "O 108 (In3Zn) 3.57 0.33 0.03", "In 13 (6 O, was 5 O) 3.69 -0.15 0.01", "In 16 (5 O) 3.72 0.11 0.00"]}, "initial-state_shifts_in_r²SCAN_of_the_cell's_89_O": {"mean_change_from_the_perfect_film_of_the_9_within_4_Å_eV": 0.16, "greatest_eV": {"here": 1.03, "at_the_same_sites_in_the_perfect_film": 0.97}, "number_over_+0.8_eV": {"here": 3, "at_the_same_sites_in_the_perfect_film": 3}}, "rough_addition_to_the_shifts_beside_the_defect_if_it_were_alone,_with_no_background_or_free_carriers,_as_a_point_charge_in_the_film's_calculated_static_permittivity_eV": 0.19, "mean_seconds_for_one_hole_on_16_vCPUs,_with_the_last_two_starting_from_r²SCAN's_orbitals": {"the start in PBEsol": 191, "r²SCAN": 325, "LAK": 394, "HSE06": 2204}, "run_times": ["r²SCAN ground state, with core levels and field gradients, in VASP, 2 runs (162 atoms): 502 to 504 s each on 16 vCPUs (AMD EPYC, Intel Xeon).", "single points with a core hole in r²SCAN, then LAK, then HSE06, in VASP, 2 runs (162 atoms): 2,648 to 3,580 s each on 16 vCPUs (AMD EPYC, Intel Xeon).", "LAK ground state, with core levels and field gradients, in VASP (162 atoms): 951 s on 16 vCPUs (Intel Xeon).", "HSE06 ground state, with core levels and field gradients, in VASP (162 atoms): 3,551 s on 16 vCPUs (AMD EPYC)."]}